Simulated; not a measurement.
{"formula": "MgTaCoRu", "space_group": "F-43m", "property": "relaxed structure and formation energy", "method": {"name": "r²SCAN", "program": "dft", "known_error": "On magnetic metals in our tests, it missed measured formation enthalpies by 0.08 eV per atom and volumes by 2% on average. Its competing phases and elements may have used any of our builds. Put on one zero, their energies agreed within 0.13 meV per atom in nine of ten, but about one magnetic run in fifty ended in another state."}, "notes": ["A learned potential took the relaxation's first steps, and DFT finished it. No distortion of lower symmetry was looked for, except any that an order of spins or orbitals brings, so the crystal may be unstable against one.", "The values with spin–orbit coupling rest on a further run, with no atom moved and the spins started along c. All the others leave it out.", "The hull is built from a list of measured and predicted phases of these elements, in the same method. Most of those were relaxed by a learned potential and then loosely by DFT, which in a few left the potential's cell as it was.", "In our tests the cohesive energies of 22 transition metals missed by 0.4 eV per atom on average, and a compound carries its elements' errors in proportion.", "The states at the Fermi level are averaged over about 0.1 eV.", "Our list of phases has no other structure of this formula, so none was compared.", "r²SCAN puts the magnetic metals Cr, Fe and Co too low in energy beside many of their compounds, so one that has been made can seem unstable, most of all where that element is among its competing phases. In our tests, the formation energies of CoSb, Co₂P, Zr₂Co, HfCo₂, FeGe, FeSi and Cr₃Si lay about 0.1 to 0.2 eV per atom above measured ones, but those of Pt's alloys with Cr or Fe (CrPt₃, FePt, FePt₃ and Fe₃Pt) lay about as far below."], "caution": "Some of these results are doubtful; see the notes after them.", "values": {"formation_energy_eV_per_atom": -0.237, "energy_above_hull_meV_per_atom": 38, "cohesive_energy_eV_per_atom": 5.41, "band_gap_eV": 0.0, "states_at_fermi_level_per_eV_per_atom": 0.18, "unenhanced_sommerfeld_coefficient_mJ_per_K2_per_mol_of_atoms": 0.42, "density_g_per_cm3": 10.6, "volume_Å3_per_atom": 14.31, "magnetic_order": "antiferromagnetic", "kind_of_order_is_decided_in_this_method": true, "net_moment_μB_per_formula_unit": 0.0, "formation_energy_with_spin_orbit_eV_per_atom": -0.241, "band_gap_with_spin_orbit_eV": 0.0, "states_at_fermi_level_with_spin_orbit_per_eV_per_atom": 0.17, "dimensions_of_bonding": 3, "is_polar": false, "nearest_neighbours_Å": {"Mg–Ru": 2.65, "Ta–Co": 2.65}, "neighbours": {"Mg": "4 Ru at 2.65 Å, 4 Co at 2.65 Å and 6 Ta at 3.06 Å", "Ta": "4 Co at 2.65 Å, 4 Ru at 2.65 Å and 6 Mg at 3.06 Å", "Co": "4 Ta at 2.65 Å, 4 Mg at 2.65 Å and 6 Ru at 3.06 Å", "Ru": "4 Mg at 2.65 Å, 4 Ta at 2.65 Å and 6 Co at 3.06 Å"}, "lowest_mixture_of_other_formulas": [{"formula": "MgTa2Ru3", "space_group": "P4/mmm", "share_of_atoms": 0.5, "formation_energy_eV_per_atom": -0.479, "structure_is_from": "Alexandria"}, {"formula": "TaCo", "space_group": "Pm-3m", "share_of_atoms": 0.167, "formation_energy_eV_per_atom": -0.207, "structure_is_from": "the Materials Project"}, {"formula": "Co", "share_of_atoms": 0.167}, {"formula": "Mg", "share_of_atoms": 0.167}], "energy_above_that_mixture_meV_per_atom": 38}, "structure": {"cell": {"a": 6.118}, "sites": [["Mg", "4a", 0, 0, 0], ["Ta", "4b", 0.5, 0.5, 0.5], ["Co", "4c", 0.25, 0.25, 0.25], ["Ru", "4d", 0.75, 0.75, 0.75]], "relaxed_in": "r²SCAN", "before_relaxation": {"source": "a calculated one from the Alexandria database", "space_group": "F-43m", "cell": {"a": 6.153}, "sites": [["Mg", "4a", 0, 0, 0], ["Ta", "4b", 0.5, 0.5, 0.5], ["Co", "4c", 0.25, 0.25, 0.25], ["Ru", "4d", 0.75, 0.75, 0.75]]}}, "notes_on_the_results": {"notes": ["The formation energy is relative to hcp Mg, bcc Ta, ferromagnetic fcc Co (lower in r²SCAN than its usual form) and hcp Ru.", "DFT often gives a metal weak moments that the real one lacks, so this one's may not be real.", "Its electrons could fill whole bands, but these overlap the next by at least 0.93 eV."]}, "run_times": {"relaxation_and_ground_state": ["The learned potential PET-OMat, first guess at the structure, which DFT may not use (4 atoms): 10 s on 4 vCPUs (AMD EPYC).", "r²SCAN single point, 6 runs: from 4 s (4 atoms, 8×8×8 k-mesh, light settings) to 18 s (8 atoms, 256 k-points, spin-polarised, light settings) on 4 vCPUs (AMD EPYC), summing to 57 s.", "r²SCAN single point (8 atoms, 2,048 k-points, spin-polarised): 37 s on 16 vCPUs (AMD EPYC).", "r²SCAN relaxation, 4 runs (4 atoms, 9×9×9 k-mesh, spin-polarised, 4 steps): 12 to 14 s each on 4 vCPUs (AMD EPYC), summing to 51 s.", "r²SCAN relaxation, 3 runs (spin-polarised): from 13 s to 19 s (both of those: 4 atoms, 16×16×16 k-mesh, 4 steps) on 16 vCPUs (AMD EPYC), summing to 49 s.", "r²SCAN single point with band energies (8 atoms, 2,048 k-points, bands at 186 k-points, spin-polarised): 35 s on 16 vCPUs (AMD EPYC).", "r²SCAN single point with density of states (8 atoms, 245 k-points, 1,960-point k-mesh for the density of states, spin-polarised): 19 s on 16 vCPUs (AMD EPYC).", "r²SCAN+SOC single point with density of states (8 atoms, 245 k-points, 1,960-point k-mesh for the density of states): 32 s on 16 vCPUs (AMD EPYC).", "Together these used 54 vCPU-minutes."]}}